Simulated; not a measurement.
{"material": "amorphous Co₄₈Fe₃₀P₂₂", "nominal_atomic_percent": {"Co": 48.0, "Fe": 30.0, "P": 22.0}, "how_its_cells_were_made": "The learned potential PET-OMat-S 1.0 cooled 4 melts of about 100 atoms (starting temperature 1400 to 1800 K) at 15 to 19 K/ps, with its pressure corrected to DFT's, to 45% of their starting temperature, and then to 300 K in a few ps. VASP, in r²SCAN at one k-point, with collinear spin from a ferromagnetic start, then relaxed each glass's atoms and volume at 0 K. So fast a quench leaves more disorder than a real glass has, and the composition may really crystallise or unmix.", "cell": "Number 3 of 4. One cell's values scatter about the glass's.", "atoms_in_the_cell": {"Co": 48, "Fe": 30, "P": 22}, "structure": {"method": "A learned potential's quench, relaxed in r²SCAN by VASP.", "cubic_cell_side_angstrom": 10.392, "positions_angstrom": {"Co": [[4.62, 1.05, 1.32], [4.82, 5.05, 2.77], [5.46, 8.12, 9.37], [1.07, 1.42, 5.19], [0.44, 2.92, 7.05], [7.78, 7.37, 8.18], [6.53, 1.65, 7.44], [3.48, 5.61, 6.74], [9.49, 6.63, 10.05], [5.74, 5.7, 8.52], [2.65, 4.47, 1.62], [8.9, 7.86, 4.21], [10.39, 3.59, 4.69], [0.78, 5.15, 8.56], [4.22, 9.06, 2.43], [6.93, 8.18, 5.96], [6.45, 3.02, 2.47], [2.75, 5.09, 4.22], [8.54, 6.13, 6.08], [2.76, 8.8, 4.15], [4.65, 3.59, 0.77], [9.76, 4.8, 1.4], [3.32, 0.96, 4.77], [2.92, 8.08, 0.06], [8.0, 10.04, 7.73], [0.15, 8.11, 6.18], [4.51, 6.08, 0.59], [1.66, 8.78, 2.0], [2.84, 3.15, 5.57], [4.57, 3.4, 7.38], [6.83, 0.24, 5.54], [10.02, 8.85, 8.69], [2.97, 6.85, 2.4], [5.07, 4.65, 5.07], [3.58, 4.62, 9.28], [5.31, 0.63, 3.46], [4.8, 9.38, 5.21], [8.97, 2.65, 2.72], [8.37, 4.87, 8.65], [1.86, 7.61, 8.04], [1.89, 3.06, 9.63], [2.34, 1.5, 7.54], [7.77, 6.84, 1.87], [0.61, 2.37, 1.22], [4.11, 2.81, 3.27], [7.71, 3.87, 4.59], [1.02, 7.13, 4.04], [9.41, 5.6, 3.79]], "Fe": [[6.61, 8.86, 3.67], [8.71, 2.34, 8.17], [7.56, 0.66, 1.52], [0.27, 1.33, 9.3], [10.14, 7.32, 2.01], [4.2, 1.89, 9.27], [6.2, 0.31, 9.53], [2.25, 0.41, 0.01], [4.4, 7.82, 7.0], [6.91, 6.21, 4.17], [8.45, 2.71, 0.28], [5.58, 2.41, 5.25], [1.57, 6.03, 0.3], [0.57, 9.56, 4.3], [2.36, 9.64, 6.32], [10.2, 10.23, 1.24], [6.84, 4.07, 6.82], [6.76, 4.75, 0.57], [8.77, 1.76, 5.78], [1.81, 2.96, 3.35], [8.13, 8.76, 10.24], [10.37, 0.31, 6.93], [4.54, 7.07, 4.53], [6.37, 3.34, 9.03], [4.47, 0.84, 6.82], [8.79, 0.11, 3.76], [2.43, 0.53, 2.64], [0.76, 5.45, 5.98], [3.7, 9.67, 8.47], [6.27, 9.0, 1.24]], "P": [[10.21, 3.81, 9.9], [8.64, 0.48, 9.74], [7.04, 6.75, 10.11], [0.69, 8.23, 0.06], [3.71, 6.76, 8.9], [5.45, 7.16, 2.39], [7.29, 1.64, 3.86], [1.0, 5.32, 2.8], [8.8, 9.46, 5.74], [5.91, 9.46, 7.52], [4.34, 9.68, 0.21], [8.48, 8.98, 2.21], [2.36, 7.31, 5.81], [2.85, 2.32, 1.13], [6.25, 2.19, 0.48], [1.51, 9.88, 8.42], [9.07, 4.04, 6.46], [2.32, 3.9, 7.6], [6.07, 6.23, 6.42], [0.2, 1.24, 3.11], [9.94, 6.76, 7.82], [7.87, 4.67, 2.51]]}}, "density": {"method": "The volume that VASP's r²SCAN gave after the learned potential's quench.", "known_error": "Against 31 measured amorphous metals it was 3% high on average, and its root-mean-square error in a change was 9%.", "g_per_cm3": 7.67}}